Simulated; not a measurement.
{"fragment": "Al(C2H5)2(EtCp)", "formula": "AlC11H19", "abbreviations": {"EtCp": "ethylcyclopentadienyl, C7H9"}, "face": "IrAl(110)", "about": "Part of a network of reactions for the thermal atomic layer deposition of IrAl on itself. The slab was cut from the crystal at rev-vdW-DF2's lattice (a = 3.006 Å), and is 6.5 Å thick, with its lowest 50% of atoms held and Al and Ir outermost. In rev-vdW-DF2 it had the lowest surface energy, by only 1 to 3%, of 8 endings of 5 low-index faces that aren't polar, each in its smallest cell, at chemical potentials midway between those of the film's equilibria with its two neighbouring solids. In rev-vdW-DF2's tests of this slab with Cl, CO and an adatom, a finer k-mesh than the energies' moved an energy of adsorption by up to 0.04 eV (2.2%), a wider cell (where the site was the same) by 0.02 eV (1.0%), and more held layers by 0.08 eV (4.1%), where the percentages are of those energies' mean size.", "method": "Plane-wave PAW DFT. rev-vdW-DF2 made the structures and vibrations, from starts that learned potentials proposed, and r²SCAN+rVV10, optB88-vdW and RPBE are single points on those structures. optB88-vdW is close kin to rev-vdW-DF2, so their agreement shows little, and RPBE has no dispersion, so it binds large fragments too weakly. A star marks what is adsorbed. Each fragment is alone in its cell on a clean face, where a film that grows is crowded and rough. Energies are electronic, with no zero-point energy unless they say so. The slab is Al56Ir56, with its lowest 56 atoms held, in a cell of 1.79 nm² by 25 Å, with a dipole correction. Its k-mesh is 2×2 shifted for structures and 2×2 shifted for energies, which are extrapolated from a Gaussian smearing of 0.2 eV. Each energy had a search for lower electronic states. rev-vdW-DF2's also tested for a magnet, and the other methods have spin only where it found one. Free molecules and solids were relaxed in rev-vdW-DF2 too, in cells and meshes of their own, and each method has one cutoff for them and the slab. Atoms count as bonded within 1.22 times the sum of their covalent radii plus 0.1 Å, and hollows of different stacking aren't told apart. Wavenumbers are with the slab held still, so by the reduced mass the stretch of a bond to one of its atoms is too low, by up to about half where that atom is much the lighter.", "search": "The learned potential PET-MAD relaxed 112 starts, which were made by docking it at random sites. It then tried 96 changes to the lowest. Another learned potential relaxed 144 more starts. DFT relaxed 2 of the proposed structures.", "known_errors": ["Against 9 binding energies of H, O and small molecules on Ru, Rh and Ir, derived from measurements, the mean absolute error was 0.33 eV (29% of the mean size) in rev-vdW-DF2, 0.49 (43%) in r²SCAN+rVV10, 0.33 (29%) in optB88-vdW and 0.29 (25%) in RPBE. In rev-vdW-DF2, all of them were too strong. RPBE's error is mostly that of NH₃ and two alkanes, which it binds too weakly or not at all. In rev-vdW-DF2, 7 differences between them of over 0.2 eV (0.61 on average) were 25% off, and 100% had the right sign. So rev-vdW-DF2 missed our pass mark (0.2 eV and 25%, with differences under 50% off and 85% right in sign). Trends between faces are barely tested. No measured case had a halogen, a precursor or a large ligand, or was on Mo or a compound.", "In all 26 whole reactions that were checked against tabulated enthalpies (of metal halides, carbonyls and RuO₄), all four methods put the way from the gaseous precursor to the film too far uphill, by a mean 1.6 to 1.9 eV a molecule (47% to 57% of the mean size). Their spread doesn't show this error, and how it's shared among the steps is unknown.", "A random 75 early fragments were searched again, about three times as hard and from another seed. In rev-vdW-DF2 that found a state over 0.1 eV lower (3% of a mean formation energy) in 6 of them, by at most 0.8 eV. The larger ones among them had had about 50 to 65 starts on PET-MAD, where later ones have 112."], "first_starts_that_became_something_else_on_PET-MAD": {"Al(C2H5)2* + (EtCp)*": 16, "Al(C2H5)(EtCp)* + C2H5*": 10, "Al(cyclo[C(CH2CH3)CCHCHCH])(C2H5)2* + H*": 1, "Al(C2H5)* + (EtCp)* + C2H5*": 1, "others": 2}, "adsorption_energy_eV": {"reaction": "Al(C2H5)2(EtCp)(g) → Al(C2H5)2(EtCp)*", "rev-vdW-DF2": -3.36, "r²SCAN+rVV10": -3.97, "optB88-vdW": -3.07, "RPBE": -0.95, "range": "3.02 eV, 106% of their mean size (0.90 eV without RPBE)", "signs": "agree"}, "formation_energy_eV": {"reaction": "Al(solid) + 11 CH4(g) → Al(C2H5)2(EtCp)* + 12.5 H2(g)", "rev-vdW-DF2": 6.37, "r²SCAN+rVV10": 6.97, "optB88-vdW": 6.43, "RPBE": 10.29, "range": "3.92 eV, 52% of their mean size (0.60 eV without RPBE)", "signs": "agree"}, "desorption": {"about": "Whole, by detailed balance with an ideal gas, assuming that every collision sticks with no barrier, on 15 sites a nm². It may react sooner. The adsorbate's atoms vibrate harmonically on a rigid slab, with imaginary modes and those under 50 cm⁻¹ raised to that, which understates the entropy of what is loosely bound.", "°C": [200, 300, 400], "rev-vdW-DF2_zero_point_change_on_adsorbing_eV": 0.01, "free_energy_of_adsorption_at_10_Pa_eV": {"rev-vdW-DF2": [-1.64, -1.28, -0.93], "r²SCAN+rVV10": [-2.25, -1.89, -1.54], "optB88-vdW": [-1.35, -1.0, -0.64]}, "log10_rate_constant_per_s": {"rev-vdW-DF2": [-13.7, -7.5, -3.2], "r²SCAN+rVV10": [-20.2, -12.9, -7.8], "optB88-vdW": [-10.6, -5.0, -1.1], "range": [9.6, 7.9, 6.7]}, "unbound_at_this_structure_or_too_weakly_bound_for_a_rate_in": ["RPBE"]}, "in_rev-vdW-DF2": {"bonded": "Al to 1 Al and 2 Ir; C to 1 Ir (×5); C to 1 Al", "bonds_to_the_slab_Å": {"Al1–Ir(s)": [2.48, 2.65], "Al1–Al(s)": [2.59], "C9–Ir(s)": [2.24], "C23–Ir(s)": [2.25], "C24–Ir(s)": [2.22], "C26–Al(s)": [2.3], "C28–Ir(s)": [2.2], "C30–Ir(s)": [2.22]}, "own_bonds_Å": {"Al1–C2": 1.98, "C2–C5": 1.54, "Al1–C9": 2.41, "C9–C12": 1.53, "C16–C20": 1.53, "C20–C23": 1.52, "C23–C24": 1.45, "Al1–C26": 2.17, "C24–C26": 1.52, "C26–C28": 1.52, "C23–C30": 1.51, "C28–C30": 1.45}, "bader_charge_e": 0.04, "bader_charges_e": {"Al1": 2.15, "C2": -0.63, "C5": 0.03, "C9": -0.28, "C12": 0.03, "C16": 0.01, "C20": 0.04, "C23": -0.12, "C24": -0.14, "C26": -0.7, "C28": -0.13, "C30": -0.17}, "work_function_eV": {"clean": 5.18, "with_it": 4.42}, "d_band_centre_of_the_bonded_atoms_when_clean_eV": -1.7, "largest_move_of_a_slab_atom_Å": 0.25, "wavenumbers_cm-1": "45 61 83 92 109 111 118 142 157 171 193 214 226 231 245 252 264 271 288 300 307 357 403 410 447 546 581 596 619 628 635 754 766 826 864 884 905 913 927 937 949 955 966 974 977 994 999 1027 1037 1057 1093 1151 1165 1177 1185 1188 1215 1234 1250 1290 1322 1349 1361 1365 1366 1391 1418 1422 1431 1434 1438 1445 1449 1453 2796 2833 2873 2897 2901 2907 2909 2913 2917 2946 2952 2968 2976 2980 2991 3014 3044 3054 3056", "poses_and_their_eV_above_it_on_the_structures_mesh": [["Al to 1 Al and 2 Ir; C to 1 Ir (×5); C to 1 Al", 0.0], ["Al to 1 Al and 1 Ir; C to 1 Ir (×4); C to 1 Al", 0.56]], "structure_Å": "Al1 0.00 0.00 1.87; C2 1.01 -0.19 3.57; H3 1.72 -1.03 3.46; H4 0.32 -0.47 4.39; C5 1.78 1.08 3.93; H6 2.37 0.96 4.86; H7 1.10 1.94 4.10; H8 2.48 1.38 3.13; C9 -1.64 -1.74 2.19; H10 -1.64 -0.83 2.85; H11 -2.71 -1.98 2.17; C12 -0.91 -2.86 2.92; H13 0.19 -2.81 2.85; H14 -1.17 -2.87 4.00; H15 -1.20 -3.85 2.52; C16 -5.53 2.38 3.32; H17 -6.38 2.82 3.86; H18 -5.04 1.65 3.99; H19 -5.93 1.82 2.46; C20 -4.55 3.47 2.88; H21 -5.10 4.30 2.41; H22 -4.08 3.91 3.78; C23 -3.41 3.01 1.99; C24 -2.91 1.65 1.96; H25 -3.50 0.86 2.43; C26 -1.40 1.63 2.18; H27 -1.24 1.40 3.25; C28 -1.00 3.08 1.96; H29 -0.09 3.45 2.44; C30 -2.19 3.91 1.92; H31 -2.23 4.89 2.40; Al(s) -1.20 1.22 -0.07; Ir(s) 1.28 0.38 -0.21; Ir(s) -1.22 -1.44 0.01; Ir(s) -3.65 2.14 -0.07; Ir(s) -1.26 3.84 -0.09"}, "notes_on_the_results": {"doubts": ["It has a ring that lies on the slab, and holds its Al by only one carbon, so it's well on the way to splitting."]}, "run_times": ["a search for a fragment's poses with the learned potential PET-MAD (143 atoms): 1,556 s on 16 vCPUs (AMD EPYC).", "relaxations with a learned potential, and not DFT (143 atoms): 35 s on one shared H100.", "rev-vdW-DF2 relaxation of a slab, 3 runs (112 to 143 atoms): 81 to 315 s each on 16 vCPUs (AMD EPYC, Intel Xeon).", "rev-vdW-DF2 single point on a slab, with a search for lower electronic states, 3 runs (112 to 143 atoms): 57 to 593 s each on 16 vCPUs (AMD EPYC, Intel Xeon).", "r²SCAN+rVV10 single point on a slab, with a search for lower electronic states, 2 runs (112 to 143 atoms): 231 to 245 s each on 16 vCPUs (AMD EPYC).", "optB88-vdW single point on a slab, with a search for lower electronic states, 2 runs (112 to 143 atoms): 55 to 75 s each on 16 vCPUs (AMD EPYC).", "RPBE single point on a slab, with a search for lower electronic states, 2 runs (112 to 143 atoms): 50 to 95 s each on 16 vCPUs (AMD EPYC, Intel Xeon).", "rev-vdW-DF2 force constants of an adsorbate by finite differences in the DFT code, 6 runs (143 atoms): 758 to 3,679 s each on 16 vCPUs (AMD EPYC, Intel Xeon)."]}